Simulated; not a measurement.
{"formula": "C2HO2Br3", "space_group": "C2/c", "property": "spin–orbit splittings at the band edges", "method": {"name": "r²SCAN with spin–orbit coupling", "program": "dft", "known_error": "In our tests on 11 semiconductors with no atom heavier than tellurium, r²SCAN's split-off energies were typically 5% under the measured ones (in Carrier and Wei, arXiv:cond-mat/0403409), while its gaps are usually too narrow, and its spin splittings have had only one test against measurement (Sakano et al., arXiv:1205.3005)."}, "notes": ["The bands, and so the gap, were made self-consistent with spin–orbit coupling, with no atom moved.", "The crystal has an inversion, which with time reversal keeps every level twofold, so no band's spins are split.", "Coordinates of k are in the reciprocal axes of the conventional cell.", "The remaining notes are on the crystal's structure and ground state.", "In a crystal of molecules, the gap in r²SCAN+rVV10 was typically 35 to 45% narrower than by G₀W₀ in our tests."], "structure": {"cell": {"a": 11.149, "b": 5.73, "c": 19.329, "beta": 103.24}, "sites": [["C", "8f", 0.0603, 0.2393, 0.0653], ["C", "8f", 0.1059, 0.4194, 0.1243], ["H", "8f", 0.1122, -0.0053, 0.0138], ["O", "8f", 0.0498, 0.2116, 0.4596], ["O", "8f", 0.1488, 0.1214, 0.0483], ["Br", "8f", 0.0232, 0.359, 0.8713], ["Br", "8f", 0.1482, 0.2366, 0.2117], ["Br", "8f", 0.2505, 0.418, 0.6089]], "relaxed_in": "r²SCAN+rVV10", "starting_structure": "a measured one from the Crystallography Open Database"}, "values": {"r²SCAN_gap_without_the_coupling_eV": 3.77, "r²SCAN_gap_with_the_coupling_eV": 3.7, "valence_top_at": "near k = (0.02, 0.56, −0.1)", "conduction_bottom_at": "near k = (0.99, 0.16, −0.01)", "valence_spin_splitting_meV": 0, "valence_spin_splitting_coefficient_α_eV_Å": 0, "conduction_spin_splitting_meV": 0, "conduction_spin_splitting_coefficient_α_eV_Å": 0}, "ground_state": {"method": "r²SCAN+rVV10", "program": "dft", "energy_above_hull_meV_per_atom": 170, "magnetic_order": "none"}, "notes_on_the_results": {"notes": ["Without the coupling, neither edge is a threefold level that lies clear of the other bands, so no split-off energy is given."]}, "run_times": {"this_property": ["r²SCAN single point (32 atoms, 15 k-points): 13 s on 4 vCPUs (AMD EPYC).", "r²SCAN single point (32 atoms, 80 k-points): 11 s on 16 vCPUs (AMD EPYC).", "r²SCAN single point with band energies, 3 runs (32 atoms, 15 k-points): from 9 s (bands at 29 k-points) to 14 s (bands at 48 k-points) on 16 vCPUs (AMD EPYC), summing to 34 s.", "r²SCAN+SOC single point with band energies (32 atoms, 15 k-points, with a search for the band edges over many further k-points): 21 s on 16 vCPUs (AMD EPYC).", "Together these used 18 vCPU-minutes."]}}